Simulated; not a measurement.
{"formula": "K2Mg(H2P2O7)2·2H2O", "space_group": "P-1", "property": "band gap", "method": {"name": "HSE06, without phonons or spin–orbit coupling, but for the values that name the coupling", "program": "dft"}, "structure": {"cell": {"a": 6.829, "b": 7.374, "c": 7.58, "alpha": 80.6, "beta": 72.13, "gamma": 82.76}, "sites": [["K", "2i", 0.3832, 0.7593, 0.2063], ["Mg", "1a", 0, 0, 0], ["H", "2i", 0.118, 0.3119, 0.782], ["H", "2i", 0.1298, 0.1748, 0.6406], ["H", "2i", 0.2552, 0.4499, 0.0288], ["H", "2i", 0.4463, 0.2259, 0.4248], ["P", "2i", 0.1772, 0.2237, 0.2532], ["P", "2i", 0.2514, 0.6845, 0.7413], ["O", "2i", 0.056, 0.2047, 0.7668], ["O", "2i", 0.0642, 0.7269, 0.6483], ["O", "2i", 0.2005, 0.1032, 0.1053], ["O", "2i", 0.2372, 0.8215, 0.8712], ["O", "2i", 0.2477, 0.4852, 0.83], ["O", "2i", 0.2644, 0.1432, 0.4108], ["O", "2i", 0.2707, 0.4125, 0.1609], ["O", "2i", 0.4365, 0.7101, 0.5601]], "relaxed_in": "r²SCAN", "starting_structure": "a measured one from the Crystallography Open Database"}, "values": {"band_gap_eV": 7.37, "gap_type": "direct", "valence_top_at": "Γ", "conduction_bottom_at": "Γ", "least_direct_gap_eV": 7.37, "band_gap_with_spin_orbit_eV": 7.37}, "ground_state": {"method": "r²SCAN", "program": "dft", "energy_above_hull_meV_per_atom": 0, "band_gap_eV": 6.21, "magnetic_order": "none"}, "notes_on_the_results": {"notes": ["Spin–orbit coupling doesn't change the gap in r²SCAN on this structure, and so is taken not to change HSE06's."], "on_the_method": {"known_error": "In our tests on 19 crystals other than halides to which it gave over 6 eV, HSE06 missed the measured gap, mostly an edge of absorption, by 0.65 eV on average, and was usually too narrow."}}, "run_times": {"this_property": ["HSE06 single point with band energies (31 atoms, 3×3×3 k-mesh, bands at 8 k-points): 34 s on 16 vCPUs (AMD EPYC).", "r²SCAN+SOC single point with band energies (31 atoms, 36 k-points, with a search for the band edges over many further k-points): 21 s on 16 vCPUs (AMD EPYC).", "Together these used 15 vCPU-minutes.", "Of these, the runs added for a study of the band edges with spin–orbit coupling (methods run: r²SCAN+SOC) used 5.6 vCPU-minutes.", "A calculation may also rest on runs that weren't added for it."]}}